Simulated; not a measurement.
{"series": "Ions by the loss of H from SiHFClₙ, in the gas", "what_changes": "the number of Cl ligands, n", "about": "These values are gathered from the members' own records, and the series may have further members that aren't given here. A pair of members is compared in the methods that have both. The methods disagree on it if two put it in opposite orders, each by more than any stated margin, and it's otherwise too close to tell if one is within that margin. Signs are counted likewise. A percentage is null where the mean size is within the margin. Agreement between methods doesn't show that they're right.", "quantities": [{"quantity": "the threshold at 0 K of dissociative attachment, with the electron on what is lost, in eV", "methods_and_checks": ["A threshold is the least energy that an electron has to bring for the parts at rest, with no barrier or resonance calculated, and a negative one means that the step gives out energy. Single points in PySCF, in a triple-zeta basis with diffuse functions (quadruple zeta for CCSD(T)), on ωB97X-D3(BJ) structures, with a shared spin–orbit shift and, unless the value is vertical, zero-point energy. A member may never have been made. Each ion has the lowest form that any start reached. Other isomers weren't searched for, and may lie lower. Thresholds of attachment aren't checked against measurements."], "members": [{"member": "e⁻ + SiHF → SiF + H⁻", "ωB97M-V": 2.42, "PBE0-D3(BJ)": 2.4, "r²SCAN-D4": 2.34, "B2GP-PLYP-D3(BJ)": 2.54, "CCSD(T)": 2.44}, {"member": "e⁻ + SiHFCl → SiFCl + H⁻", "ωB97M-V": 0.94, "PBE0-D3(BJ)": 1.37, "r²SCAN-D4": 1.43, "B2GP-PLYP-D3(BJ)": 1.37, "CCSD(T)": 1.14}, {"member": "e⁻ + SiHFCl2 → SiFCl2 + H⁻", "ωB97M-V": 3.27, "PBE0-D3(BJ)": 3.21, "r²SCAN-D4": 3.11, "B2GP-PLYP-D3(BJ)": 3.42, "CCSD(T)": 3.33}], "agreement": {"margin": 0.05, "all methods": {"on_each_member's_sign": {"agree": 3, "disagree": 0}, "on_each_pair's_order": {"agree": 3, "disagree": 0}}, "PBE0-D3(BJ) against ωB97M-V": {"on_each_member's_sign": {"agree": 3, "disagree": 0}, "on_each_pair's_order": {"agree": 3, "disagree": 0}, "mean_difference": 0.117, "mean_absolute_difference_as_percent_of_the_mean_size": 7.7, "mean_absolute_difference_in_changes_between_members_as_percent_of_their_mean_size": 21.0}, "r²SCAN-D4 against ωB97M-V": {"on_each_member's_sign": {"agree": 3, "disagree": 0}, "on_each_pair's_order": {"agree": 3, "disagree": 0}, "mean_difference": 0.0833, "mean_absolute_difference_as_percent_of_the_mean_size": 11.0, "mean_absolute_difference_in_changes_between_members_as_percent_of_their_mean_size": 27.9}, "B2GP-PLYP-D3(BJ) against ωB97M-V": {"on_each_member's_sign": {"agree": 3, "disagree": 0}, "on_each_pair's_order": {"agree": 3, "disagree": 0}, "mean_difference": 0.233, "mean_absolute_difference_as_percent_of_the_mean_size": 10.6, "mean_absolute_difference_in_changes_between_members_as_percent_of_their_mean_size": 13.3}, "CCSD(T) against ωB97M-V": {"on_each_member's_sign": {"agree": 3, "disagree": 0}, "on_each_pair's_order": {"agree": 3, "disagree": 0}, "mean_difference": 0.0933, "mean_absolute_difference_as_percent_of_the_mean_size": 4.2, "mean_absolute_difference_in_changes_between_members_as_percent_of_their_mean_size": 7.7}}}, {"quantity": "the threshold at 0 K of dissociative ionisation, in eV", "methods_and_checks": ["A threshold is the least energy that an electron has to bring for the parts at rest, with no barrier or resonance calculated, and a negative one means that the step gives out energy. Single points in PySCF, in a triple-zeta basis with diffuse functions (quadruple zeta for CCSD(T)), on ωB97X-D3(BJ) structures, with a shared spin–orbit shift and, unless the value is vertical, zero-point energy. A member may never have been made. Each ion has the lowest form that any start reached. Other isomers weren't searched for, and may lie lower. The check that follows covers only the members that are marked as within it. On 16 measured thresholds of dissociative ionisation (of halomethanes, three hydrides and three carbonyls), ωB97M-V is off by a mean of 0.25 eV (2.1%), which passes the limit of 3% that was set beforehand, as do its trends."], "members": [{"member": "e⁻ + SiHF → SiF⁺ + H + 2 e⁻", "ωB97M-V": 10.34, "PBE0-D3(BJ)": 10.51, "r²SCAN-D4": 10.58, "B2GP-PLYP-D3(BJ)": 10.39, "CCSD(T)": 10.52}, {"member": "e⁻ + SiHFCl → SiFCl⁺ + H + 2 e⁻", "ωB97M-V": 11.83, "PBE0-D3(BJ)": 11.91, "r²SCAN-D4": 11.92, "B2GP-PLYP-D3(BJ)": 11.87, "CCSD(T)": 11.98}, {"member": "e⁻ + SiHFCl2 → SiFCl2⁺ + H + 2 e⁻", "ωB97M-V": 12.08, "PBE0-D3(BJ)": 12.05, "r²SCAN-D4": 12.07, "B2GP-PLYP-D3(BJ)": 12.06, "CCSD(T)": 12.17}], "agreement": {"margin": 0.05, "all methods": {"on_each_member's_sign": {"agree": 3, "disagree": 0}, "on_each_pair's_order": {"agree": 3, "disagree": 0}}, "PBE0-D3(BJ) against ωB97M-V": {"on_each_member's_sign": {"agree": 3, "disagree": 0}, "on_each_pair's_order": {"agree": 3, "disagree": 0}, "mean_difference": 0.0733, "mean_absolute_difference_as_percent_of_the_mean_size": 0.8, "mean_absolute_difference_in_changes_between_members_as_percent_of_their_mean_size": 11.5}, "r²SCAN-D4 against ωB97M-V": {"on_each_member's_sign": {"agree": 3, "disagree": 0}, "on_each_pair's_order": {"agree": 3, "disagree": 0}, "mean_difference": 0.107, "mean_absolute_difference_as_percent_of_the_mean_size": 1.0, "mean_absolute_difference_in_changes_between_members_as_percent_of_their_mean_size": 14.4}, "B2GP-PLYP-D3(BJ) against ωB97M-V": {"on_each_member's_sign": {"agree": 3, "disagree": 0}, "on_each_pair's_order": {"agree": 3, "disagree": 0}, "mean_difference": 0.0233, "mean_absolute_difference_as_percent_of_the_mean_size": 0.3, "mean_absolute_difference_in_changes_between_members_as_percent_of_their_mean_size": 4.0}, "CCSD(T) against ωB97M-V": {"on_each_member's_sign": {"agree": 3, "disagree": 0}, "on_each_pair's_order": {"agree": 3, "disagree": 0}, "mean_difference": 0.14, "mean_absolute_difference_as_percent_of_the_mean_size": 1.2, "mean_absolute_difference_in_changes_between_members_as_percent_of_their_mean_size": 5.2}}}, {"quantity": "the threshold at 0 K of dissociative attachment, with the electron on what remains, in eV", "methods_and_checks": ["A threshold is the least energy that an electron has to bring for the parts at rest, with no barrier or resonance calculated, and a negative one means that the step gives out energy. Single points in PySCF, in a triple-zeta basis with diffuse functions (quadruple zeta for CCSD(T)), on ωB97X-D3(BJ) structures, with a shared spin–orbit shift and, unless the value is vertical, zero-point energy. A member may never have been made. Each ion has the lowest form that any start reached. Other isomers weren't searched for, and may lie lower. Thresholds of attachment aren't checked against measurements."], "members": [{"member": "e⁻ + SiHF → SiF⁻ + H", "ωB97M-V": 2.44, "PBE0-D3(BJ)": 2.03, "r²SCAN-D4": 1.99, "B2GP-PLYP-D3(BJ)": 2.28, "CCSD(T)": 2.33}, {"member": "e⁻ + SiHFCl → SiFCl⁻ + H", "ωB97M-V": 1.04, "PBE0-D3(BJ)": 1.05, "r²SCAN-D4": 1.17, "B2GP-PLYP-D3(BJ)": 1.13, "CCSD(T)": 1.13}, {"member": "e⁻ + SiHFCl2 → SiFCl2⁻ + H", "ωB97M-V": 1.12, "PBE0-D3(BJ)": 1.12, "r²SCAN-D4": 1.23, "B2GP-PLYP-D3(BJ)": 1.2, "CCSD(T)": 1.26}], "agreement": {"margin": 0.05, "all methods": {"on_each_member's_sign": {"agree": 3, "disagree": 0}, "on_each_pair's_order": {"agree": 3, "disagree": 0}}, "PBE0-D3(BJ) against ωB97M-V": {"on_each_member's_sign": {"agree": 3, "disagree": 0}, "on_each_pair's_order": {"agree": 3, "disagree": 0}, "mean_difference": -0.133, "mean_absolute_difference_as_percent_of_the_mean_size": 9.1, "mean_absolute_difference_in_changes_between_members_as_percent_of_their_mean_size": 30.0}, "r²SCAN-D4 against ωB97M-V": {"on_each_member's_sign": {"agree": 3, "disagree": 0}, "on_each_pair's_order": {"agree": 3, "disagree": 0}, "mean_difference": -0.07, "mean_absolute_difference_as_percent_of_the_mean_size": 15.0, "mean_absolute_difference_in_changes_between_members_as_percent_of_their_mean_size": 41.4}, "B2GP-PLYP-D3(BJ) against ωB97M-V": {"on_each_member's_sign": {"agree": 3, "disagree": 0}, "on_each_pair's_order": {"agree": 3, "disagree": 0}, "mean_difference": 0.00333, "mean_absolute_difference_as_percent_of_the_mean_size": 7.2, "mean_absolute_difference_in_changes_between_members_as_percent_of_their_mean_size": 17.9}, "CCSD(T) against ωB97M-V": {"on_each_member's_sign": {"agree": 3, "disagree": 0}, "on_each_pair's_order": {"agree": 3, "disagree": 0}, "mean_difference": 0.04, "mean_absolute_difference_as_percent_of_the_mean_size": 7.4, "mean_absolute_difference_in_changes_between_members_as_percent_of_their_mean_size": 17.9}}}]}